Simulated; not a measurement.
{"formula": "BaNb4O11", "space_group": "P6_322", "property": "elastic stiffness", "method": {"name": "r²SCAN, from the stresses under small strains with the atoms relaxed, at 0 K", "program": "dft", "known_error": "In our tests of r²SCAN on semiconductors and insulators without moments, the bulk modulus was typically 6% from the measured one (167 crystals), and the shear modulus 4%, mostly too high (57)."}, "notes": ["The remaining notes are on the crystal's structure and ground state.", "In a wide-gap oxide of Ti, V, Nb, Ta, Mo or W, the gap in r²SCAN is typically 0 to 15% below the measured edge of absorption, by our tests."], "caution": "Some of these results are doubtful; see the notes after them.", "structure": {"cell": {"a": 6.335, "c": 12.458}, "sites": [["Ba", "2c", "1/3", "2/3", 0.25], ["Nb", "2d", "1/3", "2/3", 0.75], ["Nb", "6g", 0.6474, 0, 0], ["O", "4f", "1/3", "2/3", 0.0329], ["O", "6g", 0.2405, 0, 0], ["O", "12i", 0.0716, 0.437, 0.6519]], "relaxed_in": "r²SCAN", "starting_structure": "a calculated one from the Materials Project"}, "values": {"bulk_modulus_GPa": null, "shear_modulus_GPa": null, "young_modulus_GPa": null, "poisson_ratio": null, "elastically_stable": null, "elastic_constants_GPa": null, "density_g_per_cm3": 5.25}, "ground_state": {"method": "r²SCAN", "program": "dft", "energy_above_hull_meV_per_atom": 22, "magnetic_order": "none"}, "notes_on_the_results": {"notes": ["Two cells with opposite strains lie on average 0.05 meV per atom lower than they would if their stress were linear in the strain, so the stresses give no reliable elastic constants. That happens where the structure is a shallow saddle at 0 K, so that a small strain of either sign tips its atoms off their places.", "A linear fit to the stresses all the same gives, in GPa, C₁₁ = 125, C₁₂ = 252, C₁₃ = 118, C₃₃ = 389, C₄₄ = 89.6 (atoms relaxed under strains of about 1%, x along a and y in the plane of a and b). By those the crystal would be mechanically unstable. These numbers may be far off, and don't count as results."]}, "run_times": {"this_property": ["r²SCAN relaxation in a fixed cell for the elastic constants, 5 runs (32 atoms, 75 k-points): from 13 s (1 step) to 80 s (8 steps) on 16 vCPUs, summing to 3.9 min."]}}